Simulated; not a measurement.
{"property": "core-level binding energies and their shifts (XPS)", "surface": "bare Cu(111)", "species": "The face's own top atoms, with nothing added.", "structure_from": "r²SCAN+rVV10 in our DFT code relaxed it.", "series": ["Core levels of the close-packed faces of bare metals, changing the metal", "Core levels of bare Cu, changing the face", "Core levels of the metals, nitrides and oxides that meet in selective deposition, changing the surface"], "slab": "The slab was cut from the bulk crystal, with 4 atomic layers. The lowest 2 are held at the bulk's places. Here its cell has 64 Cu in all, on 0.88 nm².", "definition": "A binding energy is the energy that takes one electron out of that atom's core shell, with the other electrons relaxed and the nuclei held, as in the main line of an X-ray photoelectron spectrum (XPS). It counts from the Fermi level. For a shift from a gas, the clean face's work function is added. A shift is this line less the other, so that a positive one is a higher binding energy. Its initial-state part is the change in the depth of the shell's Kohn–Sham level without a hole, and its final-state part is the rest, which is negative where the hole is better screened. Satellites, multiplets and vibrations are left out.", "method": "Plane-wave PAW DFT in VASP 6.6.1, in r²SCAN, RPBE and PBEsol, all on that one structure, with a cutoff of 450 eV, real-space projectors, Gaussian smearing of 0.15 eV, a shifted 4×4 mesh, and the Coulomb kernel cut off across the vacuum. The PAW file is Cu. Each energy is the difference of two self-consistent total energies, with and without the hole (ΔSCF). The hole is spherical and has no spin, and the rest of the core is frozen. The runs have no spin. The electron goes to the Fermi level. Our own classical correction, for a charge and its mirror image with the calculated dipole, takes out the repulsion of the hole's periodic images. Charges are Bader's, from critic2, and count the hole's own. They're only a rough guide to a shift, since a hole makes its atom's basin swell, and the border between two atoms of one element moves easily. A bond here is a distance within about 0.4 Å of the sum of two covalent radii.", "scale": "The calculation gives only differences, so each functional is made to match one measured line of each element, which no shift depends on: Cu 2p3/2 at 932.7 eV from the Fermi level in copper (as given by the X-Ray Data Booklet).", "known_errors": "Our lab check was on faces of metals, clean and with atoms or small molecules. r²SCAN missed 19 measured shifts of the substrate's own top atoms by 0.07 eV on average, or 20% of their mean size (RPBE by 0.06 eV and PBEsol by 0.06 eV), and by 0.1 at most, and had the right sign in 15 of the 15 of 0.2 eV or more. It missed 34 binding energies by 0.20 eV on average, or 0.05% (RPBE by 0.26 eV and PBEsol by 0.27 eV), and by 0.7 at most. In a change of those from one species or surface to another it missed by 0.29 eV, or 23% of the changes' mean size. That met our own marks. On the molecules by which we chose the PAW files, r²SCAN's shifts differed on average from those of all-electron PySCF, whose whole core relaxes, by 0.09 eV for Cu (16%; 3 molecules; 0.10 eV in the final-state part alone). In tests on Al, Cu or Ru, a line moved by 0.02 eV on average and 0.07 at most with the holes twice as far apart, at the same coverage (6 holes, in PBEsol); by 0.01 eV on average and 0.02 at most with a finer k-mesh (6 holes, in PBEsol); by 0.04 eV on average and 0.14 at most with a cutoff of 600 eV and exact projectors (6 holes, in r²SCAN). At the top of a tall species the holes' distance moved one by 0.11 eV. No thicker slab of a metal was tested. A line also depends on its structure: bonds 0.02 Å shorter moved one molecule's Hf 4f by 0.22 eV.", "substrate": {"about": "Its own lines are of a hole in a supercell of 64 atoms of the bulk crystal, at the slab's calculated lattice. The scales' crystals have lattices of their own, so even a pure metal's line can differ a little from the one that sets its scale.", "binding_energy_eV": {"Cu 2p3/2": {"r²SCAN": 932.8, "RPBE": 932.81, "PBEsol": 932.81}}, "clean_face's_work_function_eV": {"r²SCAN": 4.85, "RPBE": 4.61, "PBEsol": 4.92}}, "lines": [{"line": "Cu 2p3/2", "atom": "Cu1", "which_is": "Cu bonded to 9 Cu", "atoms_like_it_with_itself": 16, "bond_lengths_ang": {"Cu": "2.50 to 2.52"}, "height_over_the_clean_face's_outermost_heavy_atom_ang": 0.0, "binding_energy_eV": {"r²SCAN": 932.48, "RPBE": 932.5, "PBEsol": 932.49}, "shifts": [{"from": "the substrate's own line", "eV": {"r²SCAN": -0.32, "RPBE": -0.31, "PBEsol": -0.32}, "initial-state_part_in_r²SCAN_eV": -0.4, "final-state_part_in_r²SCAN_eV": 0.08}], "in_r²SCAN": {"bader_charge_without_and_with_the_hole_e": [-0.03, 0.45], "correction_for_the_hole's_images_already_included_eV": 0.0}}, {"line": "Cu 2p3/2", "atom": "Cu2", "which_is": "Cu bonded to 12 Cu", "atoms_like_it_with_itself": 16, "bond_lengths_ang": {"Cu": "2.50 to 2.52"}, "height_over_the_clean_face's_outermost_heavy_atom_ang": -2.0, "binding_energy_eV": {"r²SCAN": 932.77, "RPBE": 932.78, "PBEsol": 932.78}, "shifts": [{"from": "the substrate's own line", "eV": {"r²SCAN": -0.03, "RPBE": -0.03, "PBEsol": -0.03}, "initial-state_part_in_r²SCAN_eV": -0.05, "final-state_part_in_r²SCAN_eV": 0.02}], "in_r²SCAN": {"bader_charge_without_and_with_the_hole_e": [0.03, 0.56], "correction_for_the_hole's_images_already_included_eV": 0.0}}], "agreement_of_the_functionals": {"shifts_whose_sign_they_agree_on": 1, "shifts_whose_sign_they_disagree_on": 0, "other_shifts_within_0.1_eV_of_zero_in_one_or_more": 1, "their_mean_span": "0.01 eV, or 4% of the shifts' mean size"}, "structure": {"about": "In Å, with z along the outward normal. The atoms with lines are numbered, and the slab's nearest atoms follow.", "cell_ang": [[10.07, 0.0, 0.0], [-5.035, 8.721, 0.0], [0.0, 0.0, 17.0]], "atoms": ["Cu1 0.00 0.00 0.00", "Cu2 -1.26 0.72 -2.04", "Cu -2.51 1.45 -4.08", "Cu 0.00 -1.46 -2.04", "Cu 1.26 0.72 -2.04", "Cu -2.52 0.00 0.00", "Cu -1.26 2.18 0.00", "Cu -1.25 -0.73 -4.08", "Cu 0.01 1.45 -4.08", "Cu -3.77 0.72 -2.04", "Cu -2.52 -1.46 -2.04", "Cu -2.52 2.91 -2.04", "Cu 0.00 2.90 -2.04", "Cu -1.26 -2.18 0.00", "Cu 1.26 -2.18 0.00", "Cu 2.52 0.00 0.00", "Cu 1.26 2.18 0.00", "Cu -3.77 -0.73 -4.08", "Cu -1.25 3.63 -4.08", "Cu 2.52 -1.46 -2.04", "Cu -3.78 2.18 0.00", "Cu 1.26 -0.73 -4.08"]}, "run_times": ["the ground state of a slab in VASP, in PBEsol and then RPBE and then r²SCAN (64 atoms): 1,309 s on 16 vCPUs (AMD EPYC).", "a core hole of a slab in VASP, in PBEsol and then RPBE and then r²SCAN, 2 runs (64 atoms): 1,132 to 1,266 s each on 16 vCPUs (AMD EPYC).", "the ground state of a crystal in VASP, in PBEsol and then RPBE and then r²SCAN (64 atoms): 2,565 s on 16 vCPUs (Intel Xeon).", "a core hole of a crystal in VASP, in PBEsol and then RPBE and then r²SCAN (64 atoms): 1,435 s on 16 vCPUs (AMD EPYC)."]}